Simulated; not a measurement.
{"formula": "C5H5N6NaO", "space_group": "P2_1/c", "property": "Bader charges", "method": {"name": "r²SCAN+rVV10, with Bader's analysis of the density", "program": "our DFT code", "known_error": "In our tests on over 100 crystals, our DFT code's and VASP's mean charges of an element differed by 0.01 e in the median, and by about 0.3 e at most, in perchlorates, where our DFT code's match a calculation with all the electrons."}, "notes": ["Sites are numbered by element in the order of the structure's list, and are given only where an element's atoms differ by 0.05 e or more.", "A Bader charge is not an oxidation state: in a salt it's usually smaller, and in an alloy it also counts how the atoms share the space.", "Our own script averages the atoms' charges, and gives any maximum of the density on a bond between two like atoms of a non-metal or metalloid to those atoms.", "The remaining notes are on the crystal's structure and ground state.", "The gap in r²SCAN+rVV10 is typically 20 to 30% too narrow, by our tests."], "values": {"mean_charges_e": {"Na": 0.88, "C": 0.66, "O": -1.26, "N": -0.75, "H": 0.31}, "charges_of_unlike_sites_e": {"C1": 0.58, "C2": 0.56, "C3": -0.02, "C4": 1.18, "C5": 1.01, "N1": -1.3, "N2": -0.76, "N3": -0.18, "N4": -1.3, "N5": -0.75, "N6": -0.18, "H1": 0.61, "H2": 0.09, "H3": 0.61, "H4": 0.1, "H5": 0.12}, "mean_basin_volumes_Å3": {"Na": 8.9, "C": 8.6, "O": 20.6, "N": 14.1, "H": 4.5}}, "structure": {"cell": {"a": 6.19, "b": 9.56, "c": 12.525, "beta": 103.75}, "sites": [["Na", "4e", 0.0731, 0.0464, 0.3634], ["C", "4e", 0.2126, 0.6611, 0.59], ["C", "4e", 0.3968, 0.1585, 0.8794], ["C", "4e", 0.4065, 0.5836, 0.604], ["C", "4e", 0.4125, 0.6376, 0.1117], ["C", "4e", 0.4159, 0.015, 0.6183], ["O", "4e", 0.0527, 0.6109, 0.3226], ["N", "4e", 0.2134, 0.6997, 0.095], ["N", "4e", 0.2345, 0.0945, 0.6096], ["N", "4e", 0.3105, 0.2252, 0.6216], ["N", "4e", 0.392, 0.202, 0.3768], ["N", "4e", 0.4, 0.5933, 0.8653], ["N", "4e", 0.471, 0.7244, 0.8634], ["H", "4e", 0.0616, 0.1655, 0.1544], ["H", "4e", 0.052, 0.6097, 0.5754], ["H", "4e", 0.1896, 0.6656, 0.3409], ["H", "4e", 0.2386, 0.1045, 0.8674], ["H", "4e", 0.4044, 0.0295, 0.1025]], "relaxed_in": "r²SCAN+rVV10", "starting_structure": "a measured one from the Crystallography Open Database"}, "ground_state": {"method": "r²SCAN+rVV10", "program": "our DFT code", "energy_above_hull_meV_per_atom": 229, "magnetic_order": "none"}, "run_times": {"this_property": ["Our DFT code, r²SCAN+rVV10 single point with Bader charges (72 atoms, 60 k-points): 43 s on 16 vCPUs (Intel Xeon)."]}}